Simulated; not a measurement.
{"formula": "VPt8Zn2", "space_group": "C2/m", "property": "magnetic ground state among collinear orders", "method": {"name": "r²SCAN", "program": "dft", "known_error": "On metals of V to Ni other than oxides and halides in our tests, it told rightly whether a magnet has a net moment or is an antiferromagnet in 82 of 96, made strong magnets' net moments 14% too large on average, and gave moments to 13 of 22 that have no magnetic order. Its competing phases and elements may have used any of our builds. Put on one zero, their energies agreed within 0.13 meV per atom in nine of ten, but about one magnetic run in fifty ended in another state."}, "notes": ["The moments are spins alone, and a site's is that within a sphere whose radius is about 0.4 of its atom's shortest bond.", "A label such as Pt1 counts that element's sites, in the structure's order.", "The values with spin–orbit coupling rest on a further run, with no atom moved and the spins started along c. All the others leave it out.", "Plain r²SCAN's moments in the antiferromagnetic metals that we tested were about right where the measured ones are large, but 1 to 2 μB too high where those are about 2 μB or less. Plain r²SCAN also gives moments, small or large, to many metals that have no magnetic order."], "caution": "Some of these results are doubtful; see the notes after them.", "values": {"magnetic_order": "antiferromagnetic", "kind_of_order_is_decided_in_this_method": true, "net_moment_μB_per_formula_unit": 0.0, "site_moments_μB": {"V": [1.32, -1.32], "Pt1": [0.04, -0.04]}, "with_spin_orbit": {"sizes_of_spin_moments_μB": {"V": 1.29}}, "without_it_on_the_same_k_points": {"sizes_of_spin_moments_μB": {"V": 1.34}}, "list_of_orders": [{"order": "the ground state's order (spins opposed in all of the V–V pairs at 3.94 Å, all at 6.18 Å and half at 7.24 Å)", "energy_meV_per_magnetic_atom": -27}, {"order": "spins opposed in all of the V–V pairs at 3.94 Å, none at 6.18 Å and half at 7.24 Å", "energy_meV_per_magnetic_atom": -11.5}, {"order": "spins opposed in none of the V–V pairs at 3.94 Å, none at 6.18 Å and all at 7.24 Å", "energy_meV_per_magnetic_atom": -9.3}, {"order": "parallel spins", "energy_meV_per_magnetic_atom": 0}]}, "structure": {"cell": {"a": 13.959, "b": 3.929, "c": 6.19, "beta": 106.66}, "sites": [["V", "2a", 0, 0, 0], ["Pt", "4i", 0.096, 0, 0.4484], ["Pt", "4i", 0.1802, 0, 0.9216], ["Pt", "4i", 0.3635, 0, 0.8162], ["Pt", "4i", 0.4536, 0, 0.2744], ["Zn", "4i", 0.2761, 0, 0.3609]], "relaxed_in": "r²SCAN", "starting_structure": "a calculated one from the Alexandria database"}, "ground_state": {"method": "r²SCAN", "program": "dft", "energy_above_hull_meV_per_atom": 78}, "notes_on_the_results": {"notes": ["By their coarse meshes of k-points, the list's energies can be several meV off.", "Spins are opposed in all of the V–V pairs at 3.93 Å. The spins form alternating (1 1 −1) layers, 3.3 Å apart.", "This is the lowest state found from seven collinear starts. The list's distances and energies, per V, are from rougher runs with fewer k-points, on the structure relaxed from parallel spins. With the two compared states relaxed and with the full k-points, this state lies 28 meV per V below parallel spins. The list leaves out further states, from +1.4 up."]}}